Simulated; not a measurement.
{"material": "amorphous Al₀.₆Y₀.₄O₁.₅ on 3C-SiC", "family": "amorphous insulators on silicon, germanium and other cubic channels", "design": {"channel": "3C-SiC", "host": "Al", "guest": "Y", "share": 0.4, "nitrogen": 0}, "what": "one periodic stack of amorphous Al₀.₆Y₀.₄O₁.₅ and 3C-SiC(001), with two interfaces", "formula": "Al22Y14C60O74Si70", "method": "A stack is periodic, with two abrupt interfaces on 3C-SiC(001), and has no native oxide, interlayer, hydrogen or fixed charge. Both of the channel's faces end in Si. The insulator has just enough extra anions to take the electrons of the faces' cut bonds. The insulator was melted and quenched between the faces by the learned potential PET-MAD, with every mass set to 25 u, under restraints that keep the channel whole, its back bonds free of anions, the anions apart and the film unpolarised. Then r²SCAN relaxed it for up to about eight steps at one k-point, with the channel's inner planes held, and lined up the two sides by the potentials at their atoms. The insulator's edges are medians over 6 cells of the glass alone, which PET-MAD quenched and r²SCAN relaxed. They are from PBE0 with 1/ε∞ of exact exchange, in one snapshot of PET-MAD's zero-point and 300 K vibrations. The channel's edges are HSE06's at r²SCAN's lattice, with the valence edge raised as spin–orbit coupling raises r²SCAN's. The code is our DFT code, but for the channel's lattice and spin–orbit shift and the glass's ε∞, which are VASP's.", "check_against_measurements": {"summary": "This method failed its check, against internal photoemission from one group on 12 channels and photoemission from seven groups on silicon. Between channels, a change in the insulator's conduction edge over the channel's valence edge was 0.68 eV off (root mean square), where 0.5 was allowed and predicting no change gives 0.70. A change of insulator was 0.69 eV off for electrons, against 0.64, and 0.87 for holes, against 0.92. Without silica, both were about twice as far off as predicting no change. Against internal photoemission, the conduction edges of insulators other than silica lay 0.5 eV too low on silicon, on average, and 0.5 eV too high on germanium. Barriers for holes were 0.7 eV too high on average, and Al₂O₃'s and HfO₂'s on silicon 0.9 to 2.3 eV too high. Nine of the alloy channels weren't compared, SiGe among them. The channel's gap, which the barrier for electrons subtracts, is unchecked, as are the density, the permittivity and the bonds.", "properties": {}}, "caveats": ["The potential feels no long-range field, and it sets where the ions near the interface end up, and so the interface's dipole. Melting eight pairs again in r²SCAN moved their mean barriers by up to 0.7 eV, and the standard errors leave that out.", "A stack has a gap if r²SCAN gives it over 0.3 eV at its one k-point. The others are averaged in, and the mean is unsound if they are the majority.", "By our own rule, a cell is partly crystallised if its cations' strongest Bragg peak is over half a perfect crystal's. Glassy ones have 0.15 to 0.4 of it, and some lie between.", "The hybrid's gaps of these glasses can miss those of real films by about 2 eV either way. Silica's is 9.9 eV against a measured 8.9 (Afanas'ev and Stesmans, 2000)."], "this_stack": {"electron_barrier_ev": 1.807, "hole_barrier_ev": 2.607, "r2scan_gap_at_one_k_point_ev": 2.562}, "mean_of_all_stacks": {"electron_barrier_ev": 2.871, "hole_barrier_ev": 1.544, "percent_with_a_gap": 100.0}, "partly_crystallised": false, "strongest_bragg_peak_of_the_cations": 0.221, "mean_atom_of_the_channel_faces": {"bonds_to_insulator_anions": 2.1, "bonds_to_insulator_cations": 0.0, "bonds_along_the_face": 0.0, "share_with_under_four_bonds": 0.0}, "largest_force_left_ev_angstrom": 0.063, "quench_ps": 14.1, "structure_from_learned_potential": {"lattice_angstrom": [[8.708, 4.354, 0.0], [-4.354, 8.708, 0.0], [0.0, 0.0, 30.955]], "sites_fractional": [["Si", 0.0088, 0.006, 0.4174], ["Si", 0.3074, 0.0823, 0.4267], ["Si", 0.1722, 0.3889, 0.4247], ["Si", 0.53, 0.4972, 0.4306], ["Si", 0.3725, 0.7988, 0.4338], ["Si", 0.7254, 0.9148, 0.4217], ["Si", 0.5977, 0.2002, 0.4172], ["Si", 0.8885, 0.2955, 0.416], ["Si", 0.8067, 0.6044, 0.4166], ["Si", 0.0877, 0.695, 0.4184], ["C", 0.2504, 0.2481, 0.3904], ["C", 0.3511, 0.9425, 0.3872], ["C", 0.4479, 0.6461, 0.3944], ["C", 0.5535, 0.3561, 0.3874], ["C", 0.6535, 0.05, 0.3853], ["C", 0.7525, 0.7572, 0.3867], ["C", 0.8482, 0.4507, 0.3841], ["C", 0.948, 0.1504, 0.3832], ["C", 0.0503, 0.8489, 0.3852], ["C", 0.1433, 0.543, 0.3874], ["Si", 0.1045, 0.2008, 0.3516], ["Si", 0.2041, 0.8989, 0.3513], ["Si", 0.3021, 0.5971, 0.3544], ["Si", 0.3978, 0.3025, 0.3536], ["Si", 0.4983, 0.996, 0.3521], ["Si", 0.5945, 0.7013, 0.3541], ["Si", 0.6971, 0.4012, 0.3501], ["Si", 0.7993, 0.0997, 0.3494], ["Si", 0.9007, 0.8016, 0.3501], ["Si", 0.0, 0.4982, 0.3499], ["C", 0.15, 0.05, 0.3165], ["C", 0.45, 0.15, 0.3165], ["C", 0.35, 0.45, 0.3165], ["C", 0.65, 0.55, 0.3165], ["C", 0.55, 0.85, 0.3165], ["C", 0.85, 0.95, 0.3165], ["C", 0.75, 0.25, 0.3165], ["C", 0.05, 0.35, 0.3165], ["C", 0.95, 0.65, 0.3165], ["C", 0.25, 0.75, 0.3165], ["Si", 0.0, 0.0, 0.2813], ["Si", 0.3, 0.1, 0.2813], ["Si", 0.2, 0.4, 0.2813], ["Si", 0.5, 0.5, 0.2813], ["Si", 0.4, 0.8, 0.2813], ["Si", 0.7, 0.9, 0.2813], ["Si", 0.6, 0.2, 0.2813], ["Si", 0.9, 0.3, 0.2813], ["Si", 0.8, 0.6, 0.2813], ["Si", 0.1, 0.7, 0.2813], ["C", 0.25, 0.25, 0.2462], ["C", 0.35, 0.95, 0.2462], ["C", 0.45, 0.65, 0.2462], ["C", 0.55, 0.35, 0.2462], ["C", 0.65, 0.05, 0.2462], ["C", 0.75, 0.75, 0.2462], ["C", 0.85, 0.45, 0.2462], ["C", 0.95, 0.15, 0.2462], ["C", 0.05, 0.85, 0.2462], ["C", 0.15, 0.55, 0.2462], ["Si", 0.1, 0.2, 0.211], ["Si", 0.2, 0.9, 0.211], ["Si", 0.3, 0.6, 0.211], ["Si", 0.4, 0.3, 0.211], ["Si", 0.5, 1.0, 0.211], ["Si", 0.6, 0.7, 0.211], ["Si", 0.7, 0.4, 0.211], ["Si", 0.8, 0.1, 0.211], ["Si", 0.9, 0.8, 0.211], ["Si", 1.0, 0.5, 0.211], ["C", 0.15, 0.05, 0.1758], ["C", 0.45, 0.15, 0.1758], ["C", 0.35, 0.45, 0.1758], ["C", 0.65, 0.55, 0.1758], ["C", 0.55, 0.85, 0.1758], ["C", 0.85, 0.95, 0.1758], ["C", 0.75, 0.25, 0.1758], ["C", 0.05, 0.35, 0.1758], ["C", 0.95, 0.65, 0.1758], ["C", 0.25, 0.75, 0.1758], ["Si", 0.0, 0.0, 0.1407], ["Si", 0.3, 0.1, 0.1407], ["Si", 0.2, 0.4, 0.1407], ["Si", 0.5, 0.5, 0.1407], ["Si", 0.4, 0.8, 0.1407], ["Si", 0.7, 0.9, 0.1407], ["Si", 0.6, 0.2, 0.1407], ["Si", 0.9, 0.3, 0.1407], ["Si", 0.8, 0.6, 0.1407], ["Si", 0.1, 0.7, 0.1407], ["C", 0.25, 0.25, 0.1055], ["C", 0.35, 0.95, 0.1055], ["C", 0.45, 0.65, 0.1055], ["C", 0.55, 0.35, 0.1055], ["C", 0.65, 0.05, 0.1055], ["C", 0.75, 0.75, 0.1055], ["C", 0.85, 0.45, 0.1055], ["C", 0.95, 0.15, 0.1055], ["C", 0.05, 0.85, 0.1055], ["C", 0.15, 0.55, 0.1055], ["Si", 0.1015, 0.197, 0.0722], ["Si", 0.1965, 0.8963, 0.0688], ["Si", 0.2984, 0.6006, 0.0698], ["Si", 0.3995, 0.3008, 0.0717], ["Si", 0.4973, 0.0037, 0.0718], ["Si", 0.6017, 0.7052, 0.0696], ["Si", 0.6983, 0.4066, 0.0716], ["Si", 0.7989, 0.1014, 0.071], ["Si", 0.8994, 0.8, 0.0662], ["Si", 0.0, 0.5023, 0.0696], ["C", 0.1481, 0.0509, 0.0359], ["C", 0.4472, 0.1537, 0.0366], ["C", 0.3513, 0.4479, 0.0363], ["C", 0.6518, 0.5545, 0.0332], ["C", 0.5464, 0.8584, 0.0371], ["C", 0.8483, 0.9557, 0.0311], ["C", 0.7456, 0.2569, 0.0388], ["C", 0.053, 0.3463, 0.0383], ["C", 0.9486, 0.647, 0.0272], ["C", 0.2449, 0.7453, 0.0315], ["Si", 0.9986, 0.0294, 0.9978], ["Si", 0.3007, 0.0938, 0.0017], ["Si", 0.2059, 0.3804, 0.0034], ["Si", 0.4961, 0.5066, 0.0015], ["Si", 0.4019, 0.8019, 0.001], ["Si", 0.6792, 0.9378, 0.0003], ["Si", 0.5933, 0.2201, 0.0038], ["Si", 0.8994, 0.2994, 0.0076], ["Si", 0.7978, 0.5747, 0.9927], ["Si", 0.1114, 0.6664, 0.9903], ["O", 0.3403, 0.219, 0.7447], ["O", 0.6478, 0.3294, 0.8665], ["Al", 0.5692, 0.8168, 0.5065], ["O", 0.0783, 0.9524, 0.8618], ["Y", 0.1723, 0.8472, 0.8024], ["O", 0.7376, 0.7573, 0.7139], ["O", 0.1011, 0.225, 0.5963], ["O", 0.9448, 0.6482, 0.4472], ["O", 0.6889, 0.7249, 0.5361], ["O", 0.8632, 0.839, 0.901], ["Y", 0.1012, 0.3149, 0.5304], ["Al", 0.0097, 0.1233, 0.8406], ["O", 0.0524, 0.3242, 0.6862], ["O", 0.9651, 0.7492, 0.7814], ["Y", 0.8141, 0.4152, 0.895], ["O", 0.4436, 0.9972, 0.6167], ["O", 0.8725, 0.9615, 0.4449], ["Y", 0.0029, 0.503, 0.8093], ["O", 0.4478, 0.7215, 0.4781], ["Al", 0.8939, 0.689, 0.7336], ["O", 0.9356, 0.1724, 0.9771], ["O", 0.6572, 0.8372, 0.9618], ["Al", 0.1715, 0.2806, 0.6438], ["O", 0.1503, 0.8971, 0.7286], ["O", 0.2147, 0.7322, 0.4502], ["O", 0.0186, 0.3367, 0.4463], ["Al", 0.7407, 0.0691, 0.781], ["O", 0.9773, 0.9553, 0.6603], ["O", 0.2972, 0.1771, 0.5156], ["Al", 0.5059, 0.1703, 0.7331], ["O", 0.2828, 0.4245, 0.6445], ["Al", 0.3566, 0.0016, 0.6666], ["Y", 0.0626, 0.1066, 0.7205], ["O", 0.3506, 0.4158, 0.5532], ["Al", 0.6482, 0.3264, 0.6508], ["O", 0.9335, 0.7921, 0.569], ["O", 0.5482, 0.3615, 0.9764], ["O", 0.2258, 0.9102, 0.5566], ["Al", 0.7634, 0.8367, 0.5738], ["O", 0.16, 0.5102, 0.9745], ["Y", 0.6529, 0.6303, 0.6544], ["O", 0.4961, 0.0022, 0.7065], ["Al", 0.2554, 0.2572, 0.7917], ["O", 0.0073, 0.6622, 0.6869], ["O", 0.6672, 0.1579, 0.632], ["Y", 0.0304, 0.0016, 0.5804], ["O", 0.1938, 0.629, 0.8277], ["O", 0.6131, 0.7957, 0.8687], ["O", 0.3809, 0.6697, 0.5857], ["Al", 0.3187, 0.5133, 0.8094], ["O", 0.4615, 0.1611, 0.4451], ["O", 0.8521, 0.586, 0.8518], ["O", 0.6524, 0.9083, 0.7912], ["Y", 0.8925, 0.6027, 0.5236], ["Al", 0.3496, 0.8464, 0.5947], ["Al", 0.9429, 0.4639, 0.6914], ["O", 0.0669, 0.9783, 0.9545], ["O", 0.8674, 0.3851, 0.5292], ["Al", 0.5306, 0.2378, 0.8376], ["O", 0.8954, 0.5088, 0.7444], ["O", 0.3544, 0.9502, 0.9768], ["O", 0.7909, 0.4411, 0.6619], ["Y", 0.8228, 0.8124, 0.8336], ["O", 0.4926, 0.4231, 0.4764], ["O", 0.7506, 0.6055, 0.9421], ["Al", 0.5789, 0.0759, 0.5838], ["O", 0.5484, 0.3091, 0.6986], ["Y", 0.2897, 0.6017, 0.5154], ["O", 0.6823, 0.5609, 0.4481], ["Al", 0.329, 0.0031, 0.5197], ["O", 0.9849, 0.118, 0.5248], ["O", 0.6899, 0.8224, 0.625], ["O", 0.9848, 0.301, 0.8532], ["Y", 0.515, 0.7711, 0.7472], ["Al", 0.0347, 0.8683, 0.9131], ["O", 0.1407, 0.0601, 0.4437], ["O", 0.8589, 0.4229, 0.9747], ["O", 0.7468, 0.2442, 0.4444], ["Al", 0.0987, 0.825, 0.678], ["O", 0.3725, 0.3391, 0.8281], ["Al", 0.52, 0.9142, 0.8361], ["O", 0.2357, 0.1317, 0.6703], ["O", 0.5638, 0.2102, 0.5442], ["O", 0.4791, 0.0758, 0.8525], ["O", 0.2363, 0.4303, 0.4703], ["O", 0.6027, 0.1879, 0.7816], ["Y", 0.7501, 0.9794, 0.6727], ["O", 0.4381, 0.5708, 0.7722], ["O", 0.2538, 0.8531, 0.6474], ["O", 0.8293, 0.0817, 0.7314], ["Y", 0.3702, 0.4515, 0.713], ["O", 0.1957, 0.4211, 0.7738], ["O", 0.0905, 0.7253, 0.9424], ["Y", 0.7813, 0.19, 0.5168], ["O", 0.094, 0.5498, 0.5377], ["O", 0.6323, 0.9086, 0.4636], ["Al", 0.7084, 0.7622, 0.9161], ["O", 0.7454, 0.0136, 0.5653], ["O", 0.4844, 0.9305, 0.5429], ["Al", 0.39, 0.4928, 0.6031], ["O", 0.3477, 0.9492, 0.4658], ["O", 0.6433, 0.0871, 0.9766], ["O", 0.4472, 0.6518, 0.9765], ["O", 0.3907, 0.8495, 0.8017], ["O", 0.2527, 0.2392, 0.9768], ["O", 0.857, 0.0509, 0.8224], ["Al", 0.432, 0.3006, 0.516], ["O", 0.4681, 0.6436, 0.6898], ["O", 0.557, 0.4516, 0.6206], ["O", 0.1271, 0.1294, 0.7949]]}, "structure_after_r2scan": {"lattice_angstrom": [[8.708, 4.354, 0.0], [-4.354, 8.708, 0.0], [0.0, 0.0, 30.955]], "sites_fractional": [["Si", 0.0105, 0.0057, 0.4175], ["Si", 0.3094, 0.0805, 0.4269], ["Si", 0.1738, 0.386, 0.4244], ["Si", 0.5318, 0.4958, 0.4307], ["Si", 0.375, 0.7969, 0.434], ["Si", 0.7271, 0.9144, 0.4217], ["Si", 0.5998, 0.1993, 0.4174], ["Si", 0.8896, 0.2955, 0.4157], ["Si", 0.8085, 0.6038, 0.4167], ["Si", 0.0907, 0.6942, 0.4186], ["C", 0.2515, 0.2466, 0.3902], ["C", 0.3528, 0.9412, 0.3873], ["C", 0.4493, 0.645, 0.3947], ["C", 0.5546, 0.3548, 0.3876], ["C", 0.6542, 0.0493, 0.3855], ["C", 0.7544, 0.7568, 0.3869], ["C", 0.849, 0.4507, 0.3841], ["C", 0.949, 0.1499, 0.3832], ["C", 0.0519, 0.8482, 0.3855], ["C", 0.1446, 0.542, 0.3876], ["Si", 0.1049, 0.2007, 0.3516], ["Si", 0.205, 0.8989, 0.3514], ["Si", 0.3027, 0.597, 0.3544], ["Si", 0.3984, 0.302, 0.3536], ["Si", 0.4989, 0.9959, 0.3522], ["Si", 0.5955, 0.7008, 0.3543], ["Si", 0.6977, 0.4013, 0.3503], ["Si", 0.8001, 0.0996, 0.3496], ["Si", 0.9017, 0.8018, 0.3503], ["Si", 0.0009, 0.4982, 0.3501], ["C", 0.15, 0.05, 0.3165], ["C", 0.45, 0.15, 0.3165], ["C", 0.35, 0.45, 0.3165], ["C", 0.65, 0.55, 0.3165], ["C", 0.55, 0.85, 0.3165], ["C", 0.85, 0.95, 0.3165], ["C", 0.75, 0.25, 0.3165], ["C", 0.05, 0.35, 0.3165], ["C", 0.95, 0.65, 0.3165], ["C", 0.25, 0.75, 0.3165], ["Si", 0.0, 0.0, 0.2813], ["Si", 0.3, 0.1, 0.2813], ["Si", 0.2, 0.4, 0.2813], ["Si", 0.5, 0.5, 0.2813], ["Si", 0.4, 0.8, 0.2813], ["Si", 0.7, 0.9, 0.2813], ["Si", 0.6, 0.2, 0.2813], ["Si", 0.9, 0.3, 0.2813], ["Si", 0.8, 0.6, 0.2813], ["Si", 0.1, 0.7, 0.2813], ["C", 0.25, 0.25, 0.2462], ["C", 0.35, 0.95, 0.2462], ["C", 0.45, 0.65, 0.2462], ["C", 0.55, 0.35, 0.2462], ["C", 0.65, 0.05, 0.2462], ["C", 0.75, 0.75, 0.2462], ["C", 0.85, 0.45, 0.2462], ["C", 0.95, 0.15, 0.2462], ["C", 0.05, 0.85, 0.2462], ["C", 0.15, 0.55, 0.2462], ["Si", 0.1, 0.2, 0.211], ["Si", 0.2, 0.9, 0.211], ["Si", 0.3, 0.6, 0.211], ["Si", 0.4, 0.3, 0.211], ["Si", 0.5, 1.0, 0.211], ["Si", 0.6, 0.7, 0.211], ["Si", 0.7, 0.4, 0.211], ["Si", 0.8, 0.1, 0.211], ["Si", 0.9, 0.8, 0.211], ["Si", 1.0, 0.5, 0.211], ["C", 0.15, 0.05, 0.1758], ["C", 0.45, 0.15, 0.1758], ["C", 0.35, 0.45, 0.1758], ["C", 0.65, 0.55, 0.1758], ["C", 0.55, 0.85, 0.1758], ["C", 0.85, 0.95, 0.1758], ["C", 0.75, 0.25, 0.1758], ["C", 0.05, 0.35, 0.1758], ["C", 0.95, 0.65, 0.1758], ["C", 0.25, 0.75, 0.1758], ["Si", 0.0, 0.0, 0.1407], ["Si", 0.3, 0.1, 0.1407], ["Si", 0.2, 0.4, 0.1407], ["Si", 0.5, 0.5, 0.1407], ["Si", 0.4, 0.8, 0.1407], ["Si", 0.7, 0.9, 0.1407], ["Si", 0.6, 0.2, 0.1407], ["Si", 0.9, 0.3, 0.1407], ["Si", 0.8, 0.6, 0.1407], ["Si", 0.1, 0.7, 0.1407], ["C", 0.25, 0.25, 0.1055], ["C", 0.35, 0.95, 0.1055], ["C", 0.45, 0.65, 0.1055], ["C", 0.55, 0.35, 0.1055], ["C", 0.65, 0.05, 0.1055], ["C", 0.75, 0.75, 0.1055], ["C", 0.85, 0.45, 0.1055], ["C", 0.95, 0.15, 0.1055], ["C", 0.05, 0.85, 0.1055], ["C", 0.15, 0.55, 0.1055], ["Si", 0.1015, 0.1967, 0.0722], ["Si", 0.1968, 0.8962, 0.0689], ["Si", 0.2988, 0.5998, 0.0698], ["Si", 0.3997, 0.3004, 0.0716], ["Si", 0.4978, 0.0029, 0.0715], ["Si", 0.6022, 0.7046, 0.0694], ["Si", 0.6987, 0.406, 0.0715], ["Si", 0.799, 0.1013, 0.0709], ["Si", 0.8998, 0.7998, 0.0662], ["Si", 0.0003, 0.5019, 0.0694], ["C", 0.148, 0.0502, 0.0359], ["C", 0.4474, 0.153, 0.0367], ["C", 0.3515, 0.4474, 0.0364], ["C", 0.6529, 0.554, 0.0332], ["C", 0.5475, 0.8576, 0.0366], ["C", 0.8487, 0.9561, 0.0317], ["C", 0.7458, 0.2562, 0.0388], ["C", 0.0533, 0.3456, 0.0385], ["C", 0.9494, 0.6473, 0.0269], ["C", 0.2457, 0.7448, 0.032], ["Si", 0.9981, 0.0281, 0.9982], ["Si", 0.3007, 0.0938, 0.002], ["Si", 0.2059, 0.3795, 0.0036], ["Si", 0.497, 0.5057, 0.0018], ["Si", 0.4015, 0.8015, 0.0013], ["Si", 0.682, 0.9367, 0.0006], ["Si", 0.5936, 0.2188, 0.004], ["Si", 0.8999, 0.2983, 0.0079], ["Si", 0.7991, 0.5741, 0.9927], ["Si", 0.1144, 0.666, 0.9908], ["O", 0.3599, 0.209, 0.7443], ["O", 0.6654, 0.3186, 0.8654], ["Al", 0.5803, 0.8073, 0.506], ["O", 0.0967, 0.9453, 0.8622], ["Y", 0.1874, 0.835, 0.8026], ["O", 0.7542, 0.7435, 0.7137], ["O", 0.1145, 0.213, 0.5967], ["O", 0.9474, 0.6471, 0.4473], ["O", 0.7029, 0.7159, 0.5346], ["O", 0.8762, 0.8284, 0.8993], ["Y", 0.1128, 0.3053, 0.5311], ["Al", 0.0259, 0.1125, 0.84], ["O", 0.0695, 0.3103, 0.6863], ["O", 0.9809, 0.7344, 0.7815], ["Y", 0.8274, 0.4064, 0.8951], ["O", 0.4625, 0.9825, 0.617], ["O", 0.8739, 0.9635, 0.4452], ["Y", 0.0197, 0.4903, 0.8091], ["O", 0.4533, 0.7191, 0.4779], ["Al", 0.9108, 0.6753, 0.7333], ["O", 0.9364, 0.1716, 0.9775], ["O", 0.6726, 0.8368, 0.9614], ["Al", 0.1883, 0.2674, 0.6438], ["O", 0.1656, 0.8822, 0.7286], ["O", 0.2178, 0.7285, 0.4508], ["O", 0.0192, 0.3367, 0.446], ["Al", 0.7578, 0.0559, 0.7804], ["O", 0.9939, 0.9423, 0.6603], ["O", 0.3069, 0.1673, 0.5168], ["Al", 0.5246, 0.1587, 0.7326], ["O", 0.3007, 0.4107, 0.6445], ["Al", 0.3739, 0.9886, 0.6664], ["Y", 0.0768, 0.0913, 0.7196], ["O", 0.3633, 0.4024, 0.5535], ["Al", 0.6659, 0.3136, 0.65], ["O", 0.9491, 0.7822, 0.5682], ["O", 0.5484, 0.3605, 0.9768], ["O", 0.2401, 0.9009, 0.5577], ["Al", 0.7788, 0.8254, 0.5726], ["O", 0.16, 0.509, 0.9749], ["Y", 0.6707, 0.6167, 0.6541], ["O", 0.5133, 0.9904, 0.7063], ["Al", 0.2718, 0.2457, 0.7908], ["O", 0.0242, 0.6485, 0.6867], ["O", 0.683, 0.1451, 0.6311], ["Y", 0.0448, 0.9917, 0.5801], ["O", 0.2098, 0.6171, 0.8271], ["O", 0.6252, 0.7857, 0.8682], ["O", 0.3971, 0.657, 0.5853], ["Al", 0.3347, 0.5015, 0.8089], ["O", 0.4634, 0.1617, 0.4458], ["O", 0.8671, 0.5732, 0.851], ["O", 0.6674, 0.8961, 0.7906], ["Y", 0.908, 0.5914, 0.5234], ["Al", 0.3662, 0.8337, 0.5944], ["Al", 0.9605, 0.4505, 0.691], ["O", 0.0618, 0.9758, 0.9545], ["O", 0.8798, 0.3743, 0.5303], ["Al", 0.5471, 0.2274, 0.8368], ["O", 0.9122, 0.4952, 0.744], ["O", 0.3536, 0.9496, 0.9772], ["O", 0.8087, 0.428, 0.6613], ["Y", 0.8351, 0.7967, 0.8326], ["O", 0.4933, 0.4252, 0.4774], ["O", 0.7541, 0.6016, 0.9415], ["Al", 0.5927, 0.0641, 0.5828], ["O", 0.5675, 0.2965, 0.698], ["Y", 0.3054, 0.5867, 0.5143], ["O", 0.6837, 0.5596, 0.4479], ["Al", 0.3406, 0.9938, 0.5202], ["O", 0.9977, 0.1079, 0.5249], ["O", 0.7097, 0.8076, 0.6243], ["O", 0.9984, 0.2901, 0.8525], ["Y", 0.5302, 0.7582, 0.7466], ["Al", 0.0454, 0.8649, 0.9129], ["O", 0.1432, 0.0588, 0.4437], ["O", 0.8603, 0.4216, 0.9751], ["O", 0.7488, 0.2444, 0.4445], ["Al", 0.1156, 0.8114, 0.6774], ["O", 0.389, 0.3279, 0.8275], ["Al", 0.5344, 0.9037, 0.8351], ["O", 0.2522, 0.118, 0.6699], ["O", 0.5762, 0.1987, 0.543], ["O", 0.4966, 0.0653, 0.8518], ["O", 0.2404, 0.4187, 0.4703], ["O", 0.6211, 0.1759, 0.7812], ["Y", 0.7648, 0.9654, 0.6719], ["O", 0.454, 0.5593, 0.7717], ["O", 0.272, 0.8395, 0.6478], ["O", 0.8444, 0.0675, 0.7305], ["Y", 0.3886, 0.4377, 0.7127], ["O", 0.2124, 0.4096, 0.7731], ["O", 0.1046, 0.7255, 0.9426], ["Y", 0.7953, 0.1792, 0.5158], ["O", 0.1087, 0.5405, 0.5382], ["O", 0.6363, 0.9065, 0.464], ["Al", 0.7192, 0.7592, 0.916], ["O", 0.758, 0.0015, 0.5643], ["O", 0.4959, 0.9195, 0.543], ["Al", 0.4061, 0.4805, 0.6027], ["O", 0.3515, 0.946, 0.4658], ["O", 0.6424, 0.0852, 0.977], ["O", 0.4488, 0.6518, 0.977], ["O", 0.4055, 0.8387, 0.8008], ["O", 0.2525, 0.2385, 0.977], ["O", 0.8754, 0.0361, 0.8213], ["Al", 0.4428, 0.2895, 0.5151], ["O", 0.4861, 0.6304, 0.6894], ["O", 0.5735, 0.4388, 0.6201], ["O", 0.1426, 0.1186, 0.7939]]}, "definitions": "The barrier for holes is the channel's valence edge less the insulator's, and that for electrons is the insulator's conduction edge less the channel's. By our own rule, the glass's valence edge passes over one filled level for every 20 anions, which in oxides usually puts it 0.2 to 0.7 eV under the highest, and with nitrogen can put it further. Its conduction edge passes over up to as many empty levels that are spread over fewer than ten atoms.", "run_times": ["r²SCAN and HSE06 on the channel's crystal in our DFT code (8 atoms): 9 s on 16 vCPUs (AMD EPYC).", "melt, quench and vibrations of the glass with PET-MAD, 6 runs (110 atoms): 780 to 2,327 s each on 4 vCPUs (AMD EPYC, Intel Xeon).", "r²SCAN relaxation of the glass in our DFT code, 6 runs (110 atoms): 88 to 298 s each on 16 vCPUs (AMD EPYC, Intel Xeon).", "levels of the glass in our DFT code, once with HSE06 and twice with dielectric-dependent PBE0, 6 runs (110 atoms): 151 to 569 s each on 16 vCPUs (AMD EPYC).", "melt and quench of the insulator on the channel with PET-MAD, 10 runs (240 atoms): 718 to 1,574 s each on 16 vCPUs (AMD EPYC, Intel Xeon).", "r²SCAN relaxation of the stack in our DFT code, 10 runs (240 atoms): 72 to 208 s each on 16 vCPUs (AMD EPYC, Intel Xeon)."]}